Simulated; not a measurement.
{"formula": "Cu2OI", "space_group": "I-42d", "property": "relaxed structure and formation energy", "method": {"name": "r²SCAN", "program": "dft", "known_error": "On oxides and halides in our tests, it missed measured formation enthalpies by 0.07 eV per atom and volumes by 1% on average. Its competing phases and elements may have used any of our builds. Put on one zero, their energies agreed within 0.13 meV per atom in nine of ten, but about one magnetic run in fifty ended in another state."}, "notes": ["The values with spin–orbit coupling rest on a further run, with no atom moved and the spins started along c. All the others leave it out.", "The hull is built from a list of measured and predicted phases of these elements, in the same method. Most of those were relaxed by a learned potential and then loosely by DFT, which in a few left the potential's cell as it was.", "In our tests the cohesive energies of 22 transition metals missed by 0.4 eV per atom on average, and a compound carries its elements' errors in proportion.", "The states at the Fermi level are averaged over about 0.1 eV.", "The formation energy is relative to fcc Cu, O₂ molecules and solid I₂.", "Our list of phases has no other structure of this formula, so none was compared.", "r²SCAN binds monovalent Cu in oxides too weakly against divalent Cu and the metal, by about 0.1 eV for each Cu atom in our test against measurement. So it makes Cu₂O unstable against CuO and Cu, though the real one is stable. r²SCAN binds monovalent Cu in halides too weakly against divalent Cu and the metal, by 0.3 to 0.5 eV for each Cu atom in our tests against measurement. So it makes the real CuCl, CuBr and CuI unstable, and halides with less Cu too stable.", "Without a U, r²SCAN can turn an insulating oxide or halide with moments into a metal.", "r²SCAN can give a metal moments that are too large, or that the real one lacks, and can choose the wrong order."], "caution": "Some of these results are doubtful; see the notes after them.", "values": {"formation_energy_eV_per_atom": -0.351, "energy_above_hull_meV_per_atom": 141, "cohesive_energy_eV_per_atom": 3.32, "band_gap_eV": 0.0, "states_at_fermi_level_per_eV_per_atom": 0.48, "unenhanced_sommerfeld_coefficient_mJ_per_K2_per_mol_of_atoms": 1.13, "density_g_per_cm3": 6.27, "volume_Å3_per_atom": 17.88, "magnetic_order": "ferromagnetic", "kind_of_order_is_decided_in_this_method": true, "net_moment_μB_per_formula_unit": 1.0, "formation_energy_with_spin_orbit_eV_per_atom": -0.35, "band_gap_with_spin_orbit_eV": 0.0, "states_at_fermi_level_with_spin_orbit_per_eV_per_atom": 0.49, "dimensions_of_bonding": 3, "is_polar": false, "nearest_neighbours_Å": {"Cu–O": 1.9, "Cu–I": 2.88}, "neighbours": {"Cu": "2 O at 1.90 Å (157° apart), 2 Cu at 2.68 Å and 4 I (2 at 2.88 and 2 at 3.49 Å) [4 more Cu at 3.30 Å]", "O": "4 Cu at 1.90 Å", "I": "8 Cu (4 at 2.88 and 4 at 3.49 Å)"}, "lowest_mixture_of_other_formulas": [{"formula": "CuO", "space_group": "C2/c", "share_of_atoms": 0.5, "formation_energy_eV_per_atom": -0.771, "structure_is_from": "the Materials Project"}, {"formula": "Cu4I5", "space_group": "I-4", "share_of_atoms": 0.45, "formation_energy_eV_per_atom": -0.238, "structure_is_from": "OQMD"}, {"formula": "Cu", "share_of_atoms": 0.05}], "energy_above_that_mixture_meV_per_atom": 141}, "structure": {"cell": {"a": 5.148, "c": 10.791}, "sites": [["Cu", "8d", 0.0732, 0.25, 0.125], ["O", "4a", 0, 0, 0], ["I", "4b", 0, 0, 0.5]], "relaxed_in": "r²SCAN", "before_relaxation": {"source": "a guess, made by putting other elements into a known structure and scaling its cell", "space_group": "I-42d", "cell": {"a": 5.24, "c": 10.428}, "sites": [["Cu", "8d", 0.1803, 0.25, 0.125], ["O", "4a", 0, 0, 0], ["I", "4b", 0, 0, 0.5]]}}, "notes_on_the_results": {"notes": ["DFT reaches this structure both by itself and after a learned potential has taken the relaxation's first steps. No distortion of lower symmetry was looked for, except any that an order of spins or orbitals brings, so the crystal may be unstable against one.", "The crystal's relaxation moved far from the starting structure.", "Through its 2 O and 4 I, Cu shares faces with 2 Cu, edges with 6 Cu, and corners with 16 Cu (Cu–I–Cu 99 to 147°)."]}, "run_times": {"relaxation_and_ground_state": ["The learned potential PET-MAD, first guess at the structure, which DFT may not use (8 atoms): 14 s on 4 vCPUs (AMD EPYC).", "r²SCAN single point, 10 runs: from 11 s (8 atoms, 128 k-points, spin-polarised, light settings) to 54 s (8 atoms, 600 k-points, spin-polarised) on 4 vCPUs (Intel Xeon), summing to 3.5 min.", "r²SCAN single point, 3 runs (16 atoms, spin-polarised): from 6 s (64 k-points, light settings) to 32 s (300 k-points) on 16 vCPUs, summing to 48 s.", "r²SCAN relaxation (8 atoms, 256 k-points, spin-polarised, 6 steps): 22 s on 16 vCPUs (Intel Xeon).", "r²SCAN relaxation (8 atoms, 5×5×5 k-mesh, spin-polarised, 7 steps): 38 s on 4 vCPUs (Intel Xeon).", "r²SCAN single point with band energies (8 atoms, 600 k-points, bands at 153 k-points, spin-polarised): 42 s on 16 vCPUs (Intel Xeon).", "r²SCAN single point with band energies, 2 runs (8 atoms, 600 k-points, spin-polarised): 57 s (bands at 15 k-points) and 62 s (bands at 26 k-points) on 4 vCPUs (Intel Xeon).", "r²SCAN single point with density of states (8 atoms, 147 k-points, 1,176-point k-mesh for the density of states, spin-polarised): 22 s on 16 vCPUs (Intel Xeon).", "r²SCAN+SOC single point with density of states (8 atoms, 147 k-points, 1,176-point k-mesh for the density of states): 68 s on 16 vCPUs (Intel Xeon).", "Together these used 79 vCPU-minutes."]}}